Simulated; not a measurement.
{"formula": "Fr2AuOH", "space_group": "P2_1/m", "property": "spin–orbit splittings at the band edges", "method": {"name": "r²SCAN with spin–orbit coupling", "program": "dft", "known_error": "In our tests on 11 semiconductors with no atom heavier than tellurium, r²SCAN's split-off energies were typically 5% under the measured ones (in Carrier and Wei, arXiv:cond-mat/0403409), while its gaps are usually too narrow, and its spin splittings have had only one test against measurement (Sakano et al., arXiv:1205.3005)."}, "notes": ["The bands, and so the gap, were made self-consistent with spin–orbit coupling, with no atom moved.", "The crystal has an inversion, which with time reversal keeps every level twofold, so no band's spins are split.", "Coordinates of k are in the reciprocal axes of the conventional cell.", "The remaining notes are on the crystal's structure and ground state.", "Nearly all the compounds of Fr from which the hull is built are copies of like elements' compounds, so a missing competing phase is likelier than usual.", "In our tests on compounds of Rh, Ir, Pd, Pt or Au with oxygen or a halogen, the gap in r²SCAN+rVV10 was typically 30 to 50% narrower than HSE06's, which may itself be too wide."], "values": {"r²SCAN_gap_without_the_coupling_eV": 2.54, "r²SCAN_gap_with_the_coupling_eV": 2.46, "valence_top_at": "near k = (0.5, 0.49, −0.5)", "conduction_bottom_at": "near k = (0.46, 0, −0.26)", "valence_spin_splitting_meV": 0, "valence_spin_splitting_coefficient_α_eV_Å": 0, "conduction_spin_splitting_meV": 0, "conduction_spin_splitting_coefficient_α_eV_Å": 0}, "structure": {"cell": {"a": 7.129, "b": 4.599, "c": 9.649, "beta": 108.63}, "sites": [["Fr", "2e", 0.1988, 0.25, 0.3865], ["Fr", "2e", 0.2271, 0.25, 0.9589], ["Au", "2e", 0.6593, 0.25, 0.301], ["O", "2e", 0.8001, 0.25, 0.8296], ["H", "2e", 0.657, 0.25, 0.7893]], "relaxed_in": "r²SCAN+rVV10", "starting_structure": "a guess, made by putting other elements into another crystal's structure, with its cell estimated from like compounds, by learned potentials and a fit to DFT's volumes"}, "ground_state": {"method": "r²SCAN+rVV10", "program": "dft", "energy_above_hull_meV_per_atom": 35, "magnetic_order": "none"}, "notes_on_the_results": {"notes": ["Without the coupling, neither edge is a threefold level that lies clear of the other bands, so no split-off energy is given."]}, "run_times": {"this_property": ["r²SCAN single point, 2 runs (10 atoms): 22 s (36 k-points) and 55 s (140 k-points) on 4 vCPUs (Intel Xeon).", "r²SCAN single point with band energies (10 atoms, 36 k-points, bands at 93 k-points): 13 s on 16 vCPUs (Intel Xeon).", "r²SCAN single point with band energies, 2 runs (10 atoms, 36 k-points): 31 s (bands at 35 k-points) and 35 s (bands at 52 k-points) on 4 vCPUs (Intel Xeon).", "r²SCAN+SOC single point with band energies (10 atoms, 36 k-points, with a search for the band edges over many further k-points): 9.1 min on 16 vCPUs (Intel Xeon).", "Together these used 2.6 vCPU-hours."]}}